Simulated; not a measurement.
{"formula": "CuInS2", "space_group": "I-42d", "property": "the optical frequencies, with the atoms that move in each", "method": {"name": "lattice dynamics at Γ, starting from the crystal as relaxed in PBEsol", "program": "our DFT code", "run_in": "PBEsol", "as_run": ["Our DFT code calculated the vibrations at Γ by perturbation theory in PBEsol, for the relaxed crystal."], "in_general": "The harmonic frequencies at the zone centre of the primitive cell are calculated in the ground state's own method and magnetic order, for a metal or an insulator. They leave out the longitudinal shift, anharmonicity and the rest of the zone, so they can't show that a crystal is stable. Against 15 or more crystals' measurements, r²SCAN's and HSE06's highest frequency was typically 2 or 3% off, more if soft. Our DFT code gives the force constants, or VASP the forces on displaced atoms, from which our own scripts take them. The scripts impose the crystal's symmetry and the acoustic sum rule, and find the modes."}, "notes": ["Our DFT code calculated the vibrations at Γ by perturbation theory in PBEsol, for the relaxed crystal."], "structure": {"cell": {"a": 5.483, "c": 11.046}, "sites": [["Cu", "4a", 0, 0, 0], ["In", "4b", 0, 0, 0.5], ["S", "8d", 0.2171, 0.25, 0.125]], "relaxed_in": "PBEsol", "starting_structure": "a measured one from the Crystallography Open Database"}, "values": {"lowest_optical_vibration_at_Γ_in_cm⁻¹": 72, "highest_vibration_at_Γ_without_the_longitudinal_shift_in_cm⁻¹": 320}, "notes_on_the_results": {"notes": ["Optical vibrations at Γ in cm⁻¹, each with the element that has the largest share of its kinetic energy: 72 (×2, 47% Cu), 80 (50% Cu), 86 (×2, 50% In), 94 (51% In), 146 (×2, 70% Cu), 159 (61% Cu), 246 (72% S), 254 (×2, 75% S), 286 (100% S), 288 (100% S), 297 (×2, 83% S), 305 (×2, 86% S), 308 (100% S), 315 (89% S), 320 (87% S).", "Each element's frequency in cm⁻¹, if one of its atoms moved in every primitive cell, all in step, with the other atoms held, as a root mean square over sites and directions: Cu 134, In 144 and S 272. The root mean square of all the frequencies at Γ, with the three acoustic ones as zero, is 216 cm⁻¹."]}, "run_times": {"this_calculation": ["Our DFT code, PBEsol DFPT Γ-point phonons with their ground state (8 atoms, 600 k-points): 2.3 min on 16 vCPUs (AMD EPYC)."]}}